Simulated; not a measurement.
{"formula": "SrCa5Zn6", "space_group": "Cmmm", "property": "relaxed structure and formation energy", "method": {"name": "r²SCAN", "program": "dft", "known_error": "On alloys and other crystals with few anions or none in our tests, it missed measured formation enthalpies by 0.05 eV per atom and volumes by 1.5% on average. Its competing phases and elements may have used any of our builds. Put on one zero, their energies agreed within 0.13 meV per atom in nine of ten, but about one magnetic run in fifty ended in another state."}, "notes": ["A learned potential took the relaxation's first steps, and DFT finished it. No distortion of lower symmetry was looked for, except any that an order of spins or orbitals brings, so the crystal may be unstable against one.", "The hull is built from a list of measured and predicted phases of these elements, in the same method. Most of those were relaxed by a learned potential and then loosely by DFT, which in a few left the potential's cell as it was.", "The states at the Fermi level are averaged over about 0.1 eV.", "A label such as Ca1 counts that element's sites, in the structure's order.", "The formation energy is relative to fcc Sr (ferromagnetic in r²SCAN, unlike the real metal; the moments lower that metal by about 8 meV per Sr atom), fcc Ca and hcp Zn.", "Our list of phases has no other structure of this formula, so none was compared."], "values": {"formation_energy_eV_per_atom": -0.211, "energy_above_hull_meV_per_atom": 36, "cohesive_energy_eV_per_atom": 1.96, "band_gap_eV": 0.0, "states_at_fermi_level_per_eV_per_atom": 0.64, "unenhanced_sommerfeld_coefficient_mJ_per_K2_per_mol_of_atoms": 1.52, "density_g_per_cm3": 3.73, "volume_Å3_per_atom": 25.21, "magnetic_order": "none", "dimensions_of_bonding": 3, "is_polar": false, "nearest_neighbours_Å": {"Ca–Zn": 3.13, "Sr–Zn": 3.25}, "neighbours": {"Sr": "8 Zn (4 at 3.25 and 4 at 3.29 Å) and 6 Ca (2 at 3.68 and 4 at 3.71 Å)", "Ca1": "8 Zn (4 at 3.15 and 4 at 3.22 Å), 4 Ca at 3.68 Å and 2 Sr at 3.68 Å", "Ca2": "8 Zn (2 at 3.17, 4 at 3.23 and 2 at 3.26 Å), 4 Ca at 3.68 Å and 2 Sr at 3.71 Å", "Ca3": "8 Zn (4 at 3.13 and 4 at 3.17 Å) and 6 Ca (4 at 3.68 and 2 at 3.74 Å)", "Zn1": "6 Ca (2 at 3.13, 2 at 3.15 and 2 at 3.26 Å) and 2 Sr at 3.25 Å", "Zn2": "7 Ca at 3.13 to 3.23 Å and 1 Sr at 3.29 Å"}, "shortest_distances_of_other_pairs_Å": {"Zn–Zn": 3.51}, "lowest_mixture_of_other_formulas": [{"formula": "CaZn", "space_group": "Pnma", "share_of_atoms": 0.667, "formation_energy_eV_per_atom": -0.252, "structure_is_by_analogy": true}, {"formula": "CaZn2", "space_group": "Imma", "share_of_atoms": 0.25, "formation_energy_eV_per_atom": -0.318, "structure_is_from": "the Materials Project"}, {"formula": "Sr", "share_of_atoms": 0.083}], "energy_above_that_mixture_meV_per_atom": 36}, "structure": {"cell": {"a": 5.231, "b": 15.701, "c": 7.366}, "sites": [["Sr", "2a", 0, 0, 0], ["Ca", "2d", 0, 0, 0.5], ["Ca", "4i", 0, 0.3323, 0], ["Ca", "4j", 0, 0.3349, 0.5], ["Zn", "4l", 0, 0.5, 0.2619], ["Zn", "8n", 0, 0.1708, 0.2581]], "relaxed_in": "r²SCAN", "before_relaxation": {"source": "a calculated one from the Alexandria database", "space_group": "Cmmm", "cell": {"a": 5.298, "b": 15.835, "c": 7.342}, "sites": [["Sr", "2a", 0, 0, 0], ["Ca", "2d", 0, 0, 0.5], ["Ca", "4i", 0, 0.3322, 0], ["Ca", "4j", 0, 0.3347, 0.5], ["Zn", "4l", 0, 0.5, 0.261], ["Zn", "8n", 0, 0.1702, 0.2575]]}}, "notes_on_the_results": {"notes": ["The relaxed crystal is itself among the listed phases, one from Alexandria.", "No lower state came from starting with parallel or opposed spins. The first, coarse run had moments, which died in the relaxation."]}, "run_times": {"relaxation_and_ground_state": ["The learned potential PET-MAD, first guess at the structure, which DFT may not use (12 atoms): 11 s on 4 vCPUs (AMD EPYC).", "r²SCAN single point, 9 runs (12 atoms): from 12 s (160 k-points, light settings) to 34 s (36 k-points, spin-polarised) on 4 vCPUs (AMD EPYC), summing to 3.7 min.", "r²SCAN single point, 4 runs: from 10 s to 18 s (both of those: 12 atoms, 120 k-points, spin-polarised, light settings) on 16 vCPUs (AMD EPYC), summing to 56 s.", "r²SCAN relaxation, 2 runs (12 atoms, 144 k-points, spin-polarised, 4 steps): 18 to 24 s each on 16 vCPUs (AMD EPYC).", "r²SCAN single point with band energies (12 atoms, 144 k-points, bands at 134 k-points): 19 s on 16 vCPUs (AMD EPYC).", "Together these used 47 vCPU-minutes."]}}